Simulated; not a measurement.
{"material": "amorphous Hf₀.₉Zn₀.₁O₁.₁₆N₀.₅ on 4H-SiC", "family": "amorphous insulators on GaN and silicon carbide", "design": {"channel": "4H-SiC", "host": "Hf", "guest": "Zn", "share": 0.1, "nitrogen": 0.3}, "what": "one periodic stack of amorphous Hf₀.₉Zn₀.₁O₁.₁₆N₀.₅ and 4H-SiC(0001), with two interfaces", "formula": "Hf34Zn4C120H24N22O51Si120", "method": "Quenched from the melt with the learned potential PET-MAD, and partly relaxed in r²SCAN with the channel's inner planes held. The barriers use this stack's line-up, HSE06 edges for the channel, and dielectric-dependent PBE0 edges for the vibrating glass. The channel is two mirrored halves, whose backs are capped with hydrogen and face each other across a gap.", "check_against_measurements": {"summary": "Barriers for holes were compared with 18 photoemission values from three groups, mostly of simple oxides on GaN. A change of insulator within one group's values was 0.63 eV off, against 1.03 eV for predicting no change, but among the metal oxides alone it was hardly better than predicting no change. Barriers for electrons failed the same check (1.6 eV off, no better than no change), and oxynitrides, the interface's own dipole and the other properties are unchecked.", "properties": {"barrier for holes": {"bar": "missed, with an error in a change of 0.63 eV, where 0.5 was allowed and predicting no change gives 1.03", "least_change_taken_as_resolved": "0.65 eV"}}, "failed": {"barrier for electrons": "an error in a change of 1.63 eV, against a bar of 0.50 and 1.60 for predicting no change"}}, "known_limit": "Against 12 measured cases on GaN and SiC, ten of this method's conduction edges were within about 0.8 eV, as often high as low. MgO's was about 3 eV too low, and that of an oxide of Al and Ti 1.5 eV too high. So a change in the barrier for electrons between insulators was no better than predicting none.", "caveats": ["By our own rule, a cell is partly crystallised if its cations' strongest Bragg peak is over half a perfect crystal's. Glassy ones have 0.15 to 0.4 of it, and some lie between.", "The hybrid's gaps of these glasses can miss those of real films by about 2 eV either way. Silica's is 9.9 eV against a measured 8.9 (Afanas'ev and Stesmans, 2000), and MgO's barriers on GaN are 2.3 eV for holes and 0.1 for electrons, against a measured 1.2 and 2.8 (Supardan and colleagues, 2019)."], "against_photoemission": "This very pair wasn't compared. In the check's HfO₂ on 4H-SiC, the insulator's conduction edge over the channel's valence edge is 0.23 eV above one group's measured value, and the barrier for holes is 0.57 eV above one group's measured value. Nitrogen moves the valence edge, and this design may miss by another amount.", "quench_ps": 13.8, "partly_crystallised": false, "strongest_bragg_peak_of_the_cations": 0.35, "barriers_ev": {"electrons": 0.194, "holes": 0.983}, "r2scan_gap_at_one_k_point_ev": 2.798, "largest_force_left_ev_angstrom": 0.058, "structure_from_learned_potential": {"lattice_angstrom": [[9.228, 5.328, 0.0], [-9.228, 5.328, 0.0], [0.0, 0.0, 43.926]], "sites_fractional": [["Si", 0.0089, 0.5065, 0.6239], ["Si", 0.1704, 0.8363, 0.6246], ["Si", 1.0, 0.9952, 0.623], ["Si", 0.1676, 0.3277, 0.6251], ["Si", 0.3347, 0.6645, 0.6214], ["Si", 0.3413, 0.1682, 0.6242], ["Si", 0.4999, 0.4978, 0.625], ["Si", 0.6659, 0.8332, 0.6246], ["Si", 0.5027, 0.0018, 0.6234], ["Si", 0.675, 0.3344, 0.6214], ["Si", 0.832, 0.6631, 0.625], ["Si", 0.8366, 0.1685, 0.6248], ["C", 0.1719, 0.6707, 0.6085], ["C", 0.337, 0.002, 0.6097], ["C", 0.17, 0.1638, 0.6104], ["C", 0.3332, 0.4949, 0.61], ["C", 0.5018, 0.8341, 0.6095], ["C", 0.505, 0.3356, 0.6098], ["C", 0.6651, 0.6655, 0.6109], ["C", 0.8337, 0.9993, 0.6104], ["C", 0.6703, 0.1652, 0.6087], ["C", 0.839, 0.5022, 0.6092], ["C", 0.9997, 0.8299, 0.6098], ["C", 0.0041, 0.3338, 0.6105], ["Si", 0.1672, 0.6675, 0.5662], ["Si", 0.3337, 0.0003, 0.5666], ["Si", 0.1673, 0.1662, 0.5668], ["Si", 0.3328, 0.4984, 0.5666], ["Si", 0.5004, 0.8339, 0.5664], ["Si", 0.5007, 0.334, 0.5665], ["Si", 0.6662, 0.6664, 0.5671], ["Si", 0.8329, 0.9998, 0.5669], ["Si", 0.6675, 0.1662, 0.5662], ["Si", 0.8347, 0.5009, 0.5664], ["Si", 0.9998, 0.8323, 0.5668], ["Si", 0.0008, 0.3333, 0.567], ["C", 0.1667, 0.5, 0.5523], ["C", 0.3333, 0.8333, 0.5523], ["C", 0.1667, 1.0, 0.5523], ["C", 0.3333, 0.3333, 0.5523], ["C", 0.5, 0.6667, 0.5523], ["C", 0.5, 0.1667, 0.5523], ["C", 0.6667, 0.5, 0.5523], ["C", 0.8333, 0.8333, 0.5523], ["C", 0.6667, 1.0, 0.5523], ["C", 0.8333, 0.3333, 0.5523], ["C", 0.0, 0.6667, 0.5523], ["C", 0.0, 0.1667, 0.5523], ["Si", 0.1667, 0.5, 0.5092], ["Si", 0.3333, 0.8333, 0.5092], ["Si", 0.1667, 1.0, 0.5092], ["Si", 0.3333, 0.3333, 0.5092], ["Si", 0.5, 0.6667, 0.5092], ["Si", 0.5, 0.1667, 0.5092], ["Si", 0.6667, 0.5, 0.5092], ["Si", 0.8333, 0.8333, 0.5092], ["Si", 0.6667, 1.0, 0.5092], ["Si", 0.8333, 0.3333, 0.5092], ["Si", 0.0, 0.6667, 0.5092], ["Si", 0.0, 0.1667, 0.5092], ["C", 0.1667, 0.6667, 0.4949], ["C", 0.3333, 0.0, 0.4949], ["C", 0.1667, 0.1667, 0.4949], ["C", 0.3333, 0.5, 0.4949], ["C", 0.5, 0.8333, 0.4949], ["C", 0.5, 0.3333, 0.4949], ["C", 0.6667, 0.6667, 0.4949], ["C", 0.8333, 0.0, 0.4949], ["C", 0.6667, 0.1667, 0.4949], ["C", 0.8333, 0.5, 0.4949], ["C", 0.0, 0.8333, 0.4949], ["C", 0.0, 0.3333, 0.4949], ["Si", 0.1667, 0.6667, 0.4519], ["Si", 0.3333, 0.0, 0.4519], ["Si", 0.1667, 0.1667, 0.4519], ["Si", 0.3333, 0.5, 0.4519], ["Si", 0.5, 0.8333, 0.4519], ["Si", 0.5, 0.3333, 0.4519], ["Si", 0.6667, 0.6667, 0.4519], ["Si", 0.8333, 0.0, 0.4519], ["Si", 0.6667, 0.1667, 0.4519], ["Si", 0.8333, 0.5, 0.4519], ["Si", 0.0, 0.8333, 0.4519], ["Si", 0.0, 0.3333, 0.4519], ["C", 1.0, 0.5, 0.4377], ["C", 0.1667, 0.8333, 0.4377], ["C", 0.0, 0.0, 0.4377], ["C", 0.1667, 0.3333, 0.4377], ["C", 0.3333, 0.6667, 0.4377], ["C", 0.3333, 0.1667, 0.4377], ["C", 0.5, 0.5, 0.4377], ["C", 0.6667, 0.8333, 0.4377], ["C", 0.5, 1.0, 0.4377], ["C", 0.6667, 0.3333, 0.4377], ["C", 0.8333, 0.6667, 0.4377], ["C", 0.8333, 0.1667, 0.4377], ["Si", 1.0, 0.5, 0.3946], ["Si", 0.1667, 0.8333, 0.3946], ["Si", 0.0, 0.0, 0.3946], ["Si", 0.1667, 0.3333, 0.3946], ["Si", 0.3333, 0.6667, 0.3946], ["Si", 0.3333, 0.1667, 0.3946], ["Si", 0.5, 0.5, 0.3946], ["Si", 0.6667, 0.8333, 0.3946], ["Si", 0.5, 1.0, 0.3946], ["Si", 0.6667, 0.3333, 0.3946], ["Si", 0.8333, 0.6667, 0.3946], ["Si", 0.8333, 0.1667, 0.3946], ["C", 0.1667, 0.6667, 0.3802], ["C", 0.3333, 0.0, 0.3802], ["C", 0.1667, 0.1667, 0.3802], ["C", 0.3333, 0.5, 0.3802], ["C", 0.5, 0.8333, 0.3802], ["C", 0.5, 0.3333, 0.3802], ["C", 0.6667, 0.6667, 0.3802], ["C", 0.8333, 0.0, 0.3802], ["C", 0.6667, 0.1667, 0.3802], ["C", 0.8333, 0.5, 0.3802], ["C", 0.0, 0.8333, 0.3802], ["C", 0.0, 0.3333, 0.3802], ["H", 0.1667, 0.6667, 0.3559], ["H", 0.3333, 0.0, 0.3559], ["H", 0.1667, 0.1667, 0.3559], ["H", 0.3333, 0.5, 0.3559], ["H", 0.5, 0.8333, 0.3559], ["H", 0.5, 0.3333, 0.3559], ["H", 0.6667, 0.6667, 0.3559], ["H", 0.8333, 0.0, 0.3559], ["H", 0.6667, 0.1667, 0.3559], ["H", 0.8333, 0.5, 0.3559], ["H", 0.0, 0.8333, 0.3559], ["H", 0.0, 0.3333, 0.3559], ["Si", 0.9896, 0.4986, 0.9998], ["Si", 0.1616, 0.8371, 0.9988], ["Si", 0.9954, 0.0023, 0.9988], ["Si", 0.1654, 0.3399, 0.9995], ["Si", 0.327, 0.6692, 0.9996], ["Si", 0.33, 0.1718, 0.0006], ["Si", 0.4964, 0.5028, 0.0019], ["Si", 0.661, 0.8337, 0.0012], ["Si", 0.4941, 0.0043, 0.0015], ["Si", 0.6623, 0.3349, 0.9995], ["Si", 0.8303, 0.6685, 0.998], ["Si", 0.8238, 0.1639, 0.9987], ["C", 0.1594, 0.6682, 0.0133], ["C", 0.3272, 0.0025, 0.0142], ["C", 0.1626, 0.1699, 0.0137], ["C", 0.3303, 0.5042, 0.0147], ["C", 0.4947, 0.8358, 0.0142], ["C", 0.497, 0.3354, 0.0145], ["C", 0.6647, 0.6687, 0.0144], ["C", 0.8291, 0.0005, 0.0139], ["C", 0.6622, 0.1686, 0.0145], ["C", 0.8273, 0.5016, 0.0141], ["C", 0.9962, 0.8359, 0.0132], ["C", 0.9943, 0.3329, 0.0135], ["Si", 0.1651, 0.6669, 0.0569], ["Si", 0.3319, 0.0002, 0.0574], ["Si", 0.1658, 0.1671, 0.057], ["Si", 0.3325, 0.5007, 0.0575], ["Si", 0.4991, 0.8336, 0.0574], ["Si", 0.4997, 0.3335, 0.0575], ["Si", 0.667, 0.6671, 0.0574], ["Si", 0.833, 0.0003, 0.0571], ["Si", 0.6665, 0.1673, 0.0574], ["Si", 0.8324, 0.5004, 0.0571], ["Si", 0.9994, 0.8337, 0.0567], ["Si", 0.9989, 0.3331, 0.0568], ["C", 0.1667, 0.5, 0.0715], ["C", 0.3333, 0.8333, 0.0715], ["C", 0.1667, 1.0, 0.0715], ["C", 0.3333, 0.3333, 0.0715], ["C", 0.5, 0.6667, 0.0715], ["C", 0.5, 0.1667, 0.0715], ["C", 0.6667, 0.5, 0.0715], ["C", 0.8333, 0.8333, 0.0715], ["C", 0.6667, 1.0, 0.0715], ["C", 0.8333, 0.3333, 0.0715], ["C", 0.0, 0.6667, 0.0715], ["C", 0.0, 0.1667, 0.0715], ["Si", 0.1667, 0.5, 0.1146], ["Si", 0.3333, 0.8333, 0.1146], ["Si", 0.1667, 1.0, 0.1146], ["Si", 0.3333, 0.3333, 0.1146], ["Si", 0.5, 0.6667, 0.1146], ["Si", 0.5, 0.1667, 0.1146], ["Si", 0.6667, 0.5, 0.1146], ["Si", 0.8333, 0.8333, 0.1146], ["Si", 0.6667, 1.0, 0.1146], ["Si", 0.8333, 0.3333, 0.1146], ["Si", 0.0, 0.6667, 0.1146], ["Si", 0.0, 0.1667, 0.1146], ["C", 0.1667, 0.6667, 0.129], ["C", 0.3333, 0.0, 0.129], ["C", 0.1667, 0.1667, 0.129], ["C", 0.3333, 0.5, 0.129], ["C", 0.5, 0.8333, 0.129], ["C", 0.5, 0.3333, 0.129], ["C", 0.6667, 0.6667, 0.129], ["C", 0.8333, 0.0, 0.129], ["C", 0.6667, 0.1667, 0.129], ["C", 0.8333, 0.5, 0.129], ["C", 0.0, 0.8333, 0.129], ["C", 0.0, 0.3333, 0.129], ["Si", 0.1667, 0.6667, 0.172], ["Si", 0.3333, 0.0, 0.172], ["Si", 0.1667, 0.1667, 0.172], ["Si", 0.3333, 0.5, 0.172], ["Si", 0.5, 0.8333, 0.172], ["Si", 0.5, 0.3333, 0.172], ["Si", 0.6667, 0.6667, 0.172], ["Si", 0.8333, 0.0, 0.172], ["Si", 0.6667, 0.1667, 0.172], ["Si", 0.8333, 0.5, 0.172], ["Si", 0.0, 0.8333, 0.172], ["Si", 0.0, 0.3333, 0.172], ["C", 1.0, 0.5, 0.1862], ["C", 0.1667, 0.8333, 0.1862], ["C", 0.0, 0.0, 0.1862], ["C", 0.1667, 0.3333, 0.1862], ["C", 0.3333, 0.6667, 0.1862], ["C", 0.3333, 0.1667, 0.1862], ["C", 0.5, 0.5, 0.1862], ["C", 0.6667, 0.8333, 0.1862], ["C", 0.5, 1.0, 0.1862], ["C", 0.6667, 0.3333, 0.1862], ["C", 0.8333, 0.6667, 0.1862], ["C", 0.8333, 0.1667, 0.1862], ["Si", 1.0, 0.5, 0.2293], ["Si", 0.1667, 0.8333, 0.2293], ["Si", 0.0, 0.0, 0.2293], ["Si", 0.1667, 0.3333, 0.2293], ["Si", 0.3333, 0.6667, 0.2293], ["Si", 0.3333, 0.1667, 0.2293], ["Si", 0.5, 0.5, 0.2293], ["Si", 0.6667, 0.8333, 0.2293], ["Si", 0.5, 1.0, 0.2293], ["Si", 0.6667, 0.3333, 0.2293], ["Si", 0.8333, 0.6667, 0.2293], ["Si", 0.8333, 0.1667, 0.2293], ["C", 0.1667, 0.6667, 0.2436], ["C", 0.3333, 0.0, 0.2436], ["C", 0.1667, 0.1667, 0.2436], ["C", 0.3333, 0.5, 0.2436], ["C", 0.5, 0.8333, 0.2436], ["C", 0.5, 0.3333, 0.2436], ["C", 0.6667, 0.6667, 0.2436], ["C", 0.8333, 0.0, 0.2436], ["C", 0.6667, 0.1667, 0.2436], ["C", 0.8333, 0.5, 0.2436], ["C", 0.0, 0.8333, 0.2436], ["C", 0.0, 0.3333, 0.2436], ["H", 0.1667, 0.6667, 0.268], ["H", 0.3333, 0.0, 0.268], ["H", 0.1667, 0.1667, 0.268], ["H", 0.3333, 0.5, 0.268], ["H", 0.5, 0.8333, 0.268], ["H", 0.5, 0.3333, 0.268], ["H", 0.6667, 0.6667, 0.268], ["H", 0.8333, 0.0, 0.268], ["H", 0.6667, 0.1667, 0.268], ["H", 0.8333, 0.5, 0.268], ["H", 0.0, 0.8333, 0.268], ["H", 0.0, 0.3333, 0.268], ["O", 0.0734, 0.1623, 0.8442], ["Hf", 0.9916, 0.766, 0.9257], ["O", 0.4961, 0.065, 0.8453], ["N", 0.6327, 0.0879, 0.7247], ["Hf", 0.7949, 0.3155, 0.9314], ["Hf", 0.1581, 0.4501, 0.7461], ["O", 0.3719, 0.1893, 0.662], ["O", 0.1645, 0.8531, 0.9605], ["Hf", 0.4989, 0.6646, 0.6919], ["O", 0.3596, 0.2965, 0.8455], ["O", 0.0415, 0.2943, 0.7804], ["N", 0.345, 0.4839, 0.7222], ["Hf", 0.3314, 0.3113, 0.6955], ["O", 0.4836, 0.4929, 0.6638], ["Hf", 0.216, 0.3123, 0.8136], ["O", 0.8494, 0.517, 0.7731], ["O", 0.1419, 0.9593, 0.9067], ["Hf", 0.2102, 0.1256, 0.8756], ["Hf", 0.5939, 0.9491, 0.9327], ["O", 0.1583, 0.1428, 0.7164], ["O", 0.562, 0.4292, 0.7724], ["O", 0.8797, 0.8559, 0.84], ["O", 0.1478, 0.4677, 0.8292], ["Hf", 0.8887, 0.3721, 0.6899], ["O", 0.1324, 0.5863, 0.7788], ["O", 0.5114, 0.0166, 0.6611], ["Hf", 0.3136, 0.6622, 0.8122], ["O", 0.7125, 0.1163, 0.9056], ["N", 0.4346, 0.2282, 0.7227], ["N", 0.7275, 0.3871, 0.7136], ["N", 0.0777, 0.6544, 0.9031], ["Hf", 0.9902, 0.1339, 0.6902], ["N", 0.6468, 0.6887, 0.7241], ["Hf", 0.3587, 0.3471, 0.9315], ["O", 0.6638, 0.33, 0.9622], ["N", 0.9879, 0.2922, 0.7202], ["Hf", 0.0471, 0.8115, 0.8261], ["O", 0.0896, 0.573, 0.7217], ["O", 0.7144, 0.9677, 0.8536], ["N", 0.5261, 0.504, 0.9053], ["Hf", 0.0057, 0.1855, 0.9384], ["O", 0.612, 0.3306, 0.8243], ["Hf", 0.6881, 0.1633, 0.8619], ["O", 0.8197, 0.7428, 0.9001], ["Hf", 0.207, 0.7001, 0.6853], ["N", 0.3993, 0.2051, 0.9022], ["Hf", 0.7228, 0.5388, 0.8084], ["Zn", 0.6693, 0.0044, 0.6851], ["Hf", 0.8803, 0.0415, 0.8257], ["O", 0.4828, 0.0078, 0.9637], ["O", 0.9737, 0.4888, 0.9621], ["O", 0.8496, 0.9931, 0.7218], ["Hf", 0.4086, 0.1478, 0.8162], ["O", 0.4129, 0.7828, 0.7098], ["N", 0.8307, 0.6727, 0.959], ["Hf", 0.9547, 0.4238, 0.8065], ["O", 0.2158, 0.0027, 0.8407], ["N", 0.1773, 0.845, 0.6633], ["Hf", 0.5112, 0.5803, 0.7602], ["O", 0.9869, 0.3454, 0.9148], ["O", 0.338, 0.1818, 0.9625], ["O", 0.4963, 0.5031, 0.9642], ["N", 0.0296, 0.524, 0.6623], ["N", 0.8444, 0.1749, 0.6647], ["Hf", 0.154, 0.5351, 0.9332], ["Hf", 0.5467, 0.1906, 0.6894], ["O", 0.6484, 0.8305, 0.6627], ["Zn", 0.7559, 0.5815, 0.7045], ["O", 0.688, 0.3302, 0.6585], ["O", 0.2934, 0.5824, 0.9004], ["O", 0.9959, 0.0136, 0.9612], ["O", 0.6313, 0.5736, 0.8459], ["O", 0.8354, 0.9985, 0.781], ["Hf", 0.0351, 0.6955, 0.7534], ["O", 0.9925, 0.9882, 0.6607], ["Hf", 0.45, 0.9179, 0.7478], ["O", 0.1634, 0.2356, 0.9064], ["Hf", 0.8368, 0.8324, 0.7511], ["N", 0.2552, 0.1821, 0.7878], ["O", 0.3143, 0.6673, 0.9627], ["Hf", 0.262, 0.0775, 0.7509], ["N", 0.9176, 0.5788, 0.8309], ["Zn", 0.9179, 0.5336, 0.8744], ["O", 0.4563, 0.7693, 0.775], ["O", 0.327, 0.495, 0.7867], ["Hf", 0.5549, 0.3844, 0.8744], ["Hf", 0.2978, 0.7452, 0.8792], ["O", 0.7769, 0.2592, 0.7778], ["O", 0.1696, 0.3016, 0.6634], ["Hf", 0.3327, 0.0207, 0.9312], ["Hf", 0.8406, 0.1496, 0.7516], ["O", 0.2223, 0.7611, 0.8348], ["O", 0.6152, 0.8032, 0.9071], ["N", 0.4115, 0.9124, 0.9074], ["N", 0.4465, 0.0831, 0.7743], ["O", 0.45, 0.7156, 0.8482], ["O", 0.8236, 0.6623, 0.662], ["N", 0.9354, 0.7548, 0.7222], ["N", 0.8072, 0.1504, 0.9593], ["N", 0.1749, 0.3517, 0.9599], ["Hf", 0.6309, 0.2974, 0.7545], ["Hf", 0.6587, 0.666, 0.9352], ["O", 0.6462, 0.8242, 0.9635], ["O", 0.3387, 0.6576, 0.6589], ["O", 0.6987, 0.6993, 0.7853], ["O", 0.244, 0.8708, 0.7372], ["Zn", 0.004, 0.8249, 0.6815], ["Hf", 0.6646, 0.7587, 0.866], ["N", 0.7325, 0.3598, 0.8869], ["O", 0.8565, 0.2335, 0.8327], ["N", 0.0273, 0.8444, 0.7819]]}, "structure_after_r2scan": {"lattice_angstrom": [[9.228, 5.328, 0.0], [-9.228, 5.328, 0.0], [0.0, 0.0, 43.926]], "sites_fractional": [["Si", 0.0098, 0.506, 0.624], ["Si", 0.172, 0.8359, 0.6248], ["Si", 0.0011, 0.9942, 0.623], ["Si", 0.169, 0.3272, 0.6251], ["Si", 0.3359, 0.6644, 0.6217], ["Si", 0.3435, 0.1681, 0.6241], ["Si", 0.501, 0.4977, 0.6247], ["Si", 0.6671, 0.8323, 0.6245], ["Si", 0.5042, 0.0014, 0.6235], ["Si", 0.6759, 0.3343, 0.6217], ["Si", 0.8328, 0.6626, 0.6249], ["Si", 0.8383, 0.1684, 0.6251], ["C", 0.1731, 0.6703, 0.6086], ["C", 0.3383, 0.0015, 0.6097], ["C", 0.1712, 0.1632, 0.6104], ["C", 0.3341, 0.495, 0.61], ["C", 0.5029, 0.8337, 0.6095], ["C", 0.5064, 0.3357, 0.6097], ["C", 0.6665, 0.6653, 0.6107], ["C", 0.835, 0.9991, 0.6105], ["C", 0.6714, 0.1653, 0.6089], ["C", 0.8397, 0.5018, 0.6092], ["C", 0.001, 0.8293, 0.6098], ["C", 0.0054, 0.3336, 0.6106], ["Si", 0.1674, 0.6675, 0.5663], ["Si", 0.3339, 0.0002, 0.5667], ["Si", 0.1676, 0.166, 0.5669], ["Si", 0.3329, 0.4984, 0.5667], ["Si", 0.5006, 0.8339, 0.5665], ["Si", 0.501, 0.3341, 0.5666], ["Si", 0.6664, 0.6663, 0.5671], ["Si", 0.833, 0.9997, 0.567], ["Si", 0.6677, 0.1661, 0.5663], ["Si", 0.8349, 0.5008, 0.5665], ["Si", 0.0, 0.8321, 0.5668], ["Si", 0.0009, 0.3332, 0.5671], ["C", 0.1667, 0.5, 0.5523], ["C", 0.3333, 0.8333, 0.5523], ["C", 0.1667, 1.0, 0.5523], ["C", 0.3333, 0.3333, 0.5523], ["C", 0.5, 0.6667, 0.5523], ["C", 0.5, 0.1667, 0.5523], ["C", 0.6667, 0.5, 0.5523], ["C", 0.8333, 0.8333, 0.5523], ["C", 0.6667, 1.0, 0.5523], ["C", 0.8333, 0.3333, 0.5523], ["C", 0.0, 0.6667, 0.5523], ["C", 0.0, 0.1667, 0.5523], ["Si", 0.1667, 0.5, 0.5092], ["Si", 0.3333, 0.8333, 0.5092], ["Si", 0.1667, 1.0, 0.5092], ["Si", 0.3333, 0.3333, 0.5092], ["Si", 0.5, 0.6667, 0.5092], ["Si", 0.5, 0.1667, 0.5092], ["Si", 0.6667, 0.5, 0.5092], ["Si", 0.8333, 0.8333, 0.5092], ["Si", 0.6667, 1.0, 0.5092], ["Si", 0.8333, 0.3333, 0.5092], ["Si", 0.0, 0.6667, 0.5092], ["Si", 0.0, 0.1667, 0.5092], ["C", 0.1667, 0.6667, 0.4949], ["C", 0.3333, 0.0, 0.4949], ["C", 0.1667, 0.1667, 0.4949], ["C", 0.3333, 0.5, 0.4949], ["C", 0.5, 0.8333, 0.4949], ["C", 0.5, 0.3333, 0.4949], ["C", 0.6667, 0.6667, 0.4949], ["C", 0.8333, 0.0, 0.4949], ["C", 0.6667, 0.1667, 0.4949], ["C", 0.8333, 0.5, 0.4949], ["C", 0.0, 0.8333, 0.4949], ["C", 0.0, 0.3333, 0.4949], ["Si", 0.1667, 0.6667, 0.4519], ["Si", 0.3333, 0.0, 0.4519], ["Si", 0.1667, 0.1667, 0.4519], ["Si", 0.3333, 0.5, 0.4519], ["Si", 0.5, 0.8333, 0.4519], ["Si", 0.5, 0.3333, 0.4519], ["Si", 0.6667, 0.6667, 0.4519], ["Si", 0.8333, 0.0, 0.4519], ["Si", 0.6667, 0.1667, 0.4519], ["Si", 0.8333, 0.5, 0.4519], ["Si", 0.0, 0.8333, 0.4519], ["Si", 0.0, 0.3333, 0.4519], ["C", 1.0, 0.5, 0.4377], ["C", 0.1667, 0.8333, 0.4377], ["C", 0.0, 0.0, 0.4377], ["C", 0.1667, 0.3333, 0.4377], ["C", 0.3333, 0.6667, 0.4377], ["C", 0.3333, 0.1667, 0.4377], ["C", 0.5, 0.5, 0.4377], ["C", 0.6667, 0.8333, 0.4377], ["C", 0.5, 1.0, 0.4377], ["C", 0.6667, 0.3333, 0.4377], ["C", 0.8333, 0.6667, 0.4377], ["C", 0.8333, 0.1667, 0.4377], ["Si", 1.0, 0.5, 0.3946], ["Si", 0.1667, 0.8333, 0.3946], ["Si", 0.0, 0.0, 0.3946], ["Si", 0.1667, 0.3333, 0.3946], ["Si", 0.3333, 0.6667, 0.3946], ["Si", 0.3333, 0.1667, 0.3946], ["Si", 0.5, 0.5, 0.3946], ["Si", 0.6667, 0.8333, 0.3946], ["Si", 0.5, 1.0, 0.3946], ["Si", 0.6667, 0.3333, 0.3946], ["Si", 0.8333, 0.6667, 0.3946], ["Si", 0.8333, 0.1667, 0.3946], ["C", 0.1667, 0.6667, 0.3802], ["C", 0.3333, 0.0, 0.3802], ["C", 0.1667, 0.1667, 0.3802], ["C", 0.3333, 0.5, 0.3802], ["C", 0.5, 0.8333, 0.3802], ["C", 0.5, 0.3333, 0.3802], ["C", 0.6667, 0.6667, 0.3802], ["C", 0.8333, 0.0, 0.3802], ["C", 0.6667, 0.1667, 0.3802], ["C", 0.8333, 0.5, 0.3802], ["C", 0.0, 0.8333, 0.3802], ["C", 0.0, 0.3333, 0.3802], ["H", 0.1667, 0.6667, 0.3559], ["H", 0.3333, 0.0, 0.3559], ["H", 0.1667, 0.1667, 0.3559], ["H", 0.3333, 0.5, 0.3559], ["H", 0.5, 0.8333, 0.3559], ["H", 0.5, 0.3333, 0.3559], ["H", 0.6667, 0.6667, 0.3559], ["H", 0.8333, 0.0, 0.3559], ["H", 0.6667, 0.1667, 0.3559], ["H", 0.8333, 0.5, 0.3559], ["H", 0.0, 0.8333, 0.3559], ["H", 0.0, 0.3333, 0.3559], ["Si", 0.9903, 0.4964, 1.0], ["Si", 0.1621, 0.8348, 0.999], ["Si", 0.9959, 0.0, 0.9992], ["Si", 0.1661, 0.337, 0.9996], ["Si", 0.3276, 0.6669, 1.0], ["Si", 0.3305, 0.1692, 0.0005], ["Si", 0.4964, 0.5004, 0.0018], ["Si", 0.6613, 0.831, 0.0016], ["Si", 0.4952, 0.0023, 0.0014], ["Si", 0.663, 0.3328, 0.9996], ["Si", 0.8312, 0.6665, 0.9983], ["Si", 0.8248, 0.1618, 0.999], ["C", 0.1599, 0.6663, 0.0134], ["C", 0.3281, 0.0006, 0.0141], ["C", 0.1636, 0.1678, 0.0138], ["C", 0.3309, 0.5021, 0.0147], ["C", 0.4952, 0.8341, 0.0143], ["C", 0.4973, 0.3334, 0.0144], ["C", 0.6646, 0.6661, 0.0145], ["C", 0.8293, 0.9982, 0.0142], ["C", 0.6626, 0.1668, 0.0146], ["C", 0.8281, 0.4996, 0.0142], ["C", 0.9972, 0.8342, 0.0134], ["C", 0.9954, 0.3314, 0.0135], ["Si", 0.165, 0.6665, 0.0569], ["Si", 0.332, 0.9999, 0.0573], ["Si", 0.166, 0.1668, 0.057], ["Si", 0.3326, 0.5002, 0.0575], ["Si", 0.4991, 0.8333, 0.0574], ["Si", 0.4998, 0.3331, 0.0574], ["Si", 0.6669, 0.6665, 0.0574], ["Si", 0.8329, 0.9998, 0.0571], ["Si", 0.6665, 0.1669, 0.0573], ["Si", 0.8324, 0.5, 0.0571], ["Si", 0.9994, 0.8333, 0.0568], ["Si", 0.999, 0.3327, 0.0568], ["C", 0.1667, 0.5, 0.0715], ["C", 0.3333, 0.8333, 0.0715], ["C", 0.1667, 1.0, 0.0715], ["C", 0.3333, 0.3333, 0.0715], ["C", 0.5, 0.6667, 0.0715], ["C", 0.5, 0.1667, 0.0715], ["C", 0.6667, 0.5, 0.0715], ["C", 0.8333, 0.8333, 0.0715], ["C", 0.6667, 1.0, 0.0715], ["C", 0.8333, 0.3333, 0.0715], ["C", 0.0, 0.6667, 0.0715], ["C", 0.0, 0.1667, 0.0715], ["Si", 0.1667, 0.5, 0.1146], ["Si", 0.3333, 0.8333, 0.1146], ["Si", 0.1667, 1.0, 0.1146], ["Si", 0.3333, 0.3333, 0.1146], ["Si", 0.5, 0.6667, 0.1146], ["Si", 0.5, 0.1667, 0.1146], ["Si", 0.6667, 0.5, 0.1146], ["Si", 0.8333, 0.8333, 0.1146], ["Si", 0.6667, 1.0, 0.1146], ["Si", 0.8333, 0.3333, 0.1146], ["Si", 0.0, 0.6667, 0.1146], ["Si", 0.0, 0.1667, 0.1146], ["C", 0.1667, 0.6667, 0.129], ["C", 0.3333, 0.0, 0.129], ["C", 0.1667, 0.1667, 0.129], ["C", 0.3333, 0.5, 0.129], ["C", 0.5, 0.8333, 0.129], ["C", 0.5, 0.3333, 0.129], ["C", 0.6667, 0.6667, 0.129], ["C", 0.8333, 0.0, 0.129], ["C", 0.6667, 0.1667, 0.129], ["C", 0.8333, 0.5, 0.129], ["C", 0.0, 0.8333, 0.129], ["C", 0.0, 0.3333, 0.129], ["Si", 0.1667, 0.6667, 0.172], ["Si", 0.3333, 0.0, 0.172], ["Si", 0.1667, 0.1667, 0.172], ["Si", 0.3333, 0.5, 0.172], ["Si", 0.5, 0.8333, 0.172], ["Si", 0.5, 0.3333, 0.172], ["Si", 0.6667, 0.6667, 0.172], ["Si", 0.8333, 0.0, 0.172], ["Si", 0.6667, 0.1667, 0.172], ["Si", 0.8333, 0.5, 0.172], ["Si", 0.0, 0.8333, 0.172], ["Si", 0.0, 0.3333, 0.172], ["C", 1.0, 0.5, 0.1862], ["C", 0.1667, 0.8333, 0.1862], ["C", 0.0, 0.0, 0.1862], ["C", 0.1667, 0.3333, 0.1862], ["C", 0.3333, 0.6667, 0.1862], ["C", 0.3333, 0.1667, 0.1862], ["C", 0.5, 0.5, 0.1862], ["C", 0.6667, 0.8333, 0.1862], ["C", 0.5, 1.0, 0.1862], ["C", 0.6667, 0.3333, 0.1862], ["C", 0.8333, 0.6667, 0.1862], ["C", 0.8333, 0.1667, 0.1862], ["Si", 1.0, 0.5, 0.2293], ["Si", 0.1667, 0.8333, 0.2293], ["Si", 0.0, 0.0, 0.2293], ["Si", 0.1667, 0.3333, 0.2293], ["Si", 0.3333, 0.6667, 0.2293], ["Si", 0.3333, 0.1667, 0.2293], ["Si", 0.5, 0.5, 0.2293], ["Si", 0.6667, 0.8333, 0.2293], ["Si", 0.5, 1.0, 0.2293], ["Si", 0.6667, 0.3333, 0.2293], ["Si", 0.8333, 0.6667, 0.2293], ["Si", 0.8333, 0.1667, 0.2293], ["C", 0.1667, 0.6667, 0.2436], ["C", 0.3333, 0.0, 0.2436], ["C", 0.1667, 0.1667, 0.2436], ["C", 0.3333, 0.5, 0.2436], ["C", 0.5, 0.8333, 0.2436], ["C", 0.5, 0.3333, 0.2436], ["C", 0.6667, 0.6667, 0.2436], ["C", 0.8333, 0.0, 0.2436], ["C", 0.6667, 0.1667, 0.2436], ["C", 0.8333, 0.5, 0.2436], ["C", 0.0, 0.8333, 0.2436], ["C", 0.0, 0.3333, 0.2436], ["H", 0.1667, 0.6667, 0.268], ["H", 0.3333, 0.0, 0.268], ["H", 0.1667, 0.1667, 0.268], ["H", 0.3333, 0.5, 0.268], ["H", 0.5, 0.8333, 0.268], ["H", 0.5, 0.3333, 0.268], ["H", 0.6667, 0.6667, 0.268], ["H", 0.8333, 0.0, 0.268], ["H", 0.6667, 0.1667, 0.268], ["H", 0.8333, 0.5, 0.268], ["H", 0.0, 0.8333, 0.268], ["H", 0.0, 0.3333, 0.268], ["O", 0.0749, 0.1501, 0.8436], ["Hf", 0.9941, 0.7579, 0.926], ["O", 0.5023, 0.06, 0.8452], ["N", 0.6365, 0.0826, 0.725], ["Hf", 0.7962, 0.3091, 0.9321], ["Hf", 0.1624, 0.4429, 0.7462], ["O", 0.3764, 0.188, 0.6617], ["O", 0.1648, 0.8484, 0.9607], ["Hf", 0.5016, 0.6622, 0.6919], ["O", 0.3621, 0.2863, 0.8449], ["O", 0.0449, 0.2844, 0.78], ["N", 0.35, 0.4805, 0.722], ["Hf", 0.3367, 0.3089, 0.6948], ["O", 0.4849, 0.4924, 0.6634], ["Hf", 0.219, 0.301, 0.8134], ["O", 0.8505, 0.5012, 0.7735], ["O", 0.1424, 0.9503, 0.9065], ["Hf", 0.2118, 0.1164, 0.8753], ["Hf", 0.595, 0.9406, 0.9332], ["O", 0.1653, 0.141, 0.7155], ["O", 0.568, 0.4239, 0.7717], ["O", 0.8814, 0.8447, 0.841], ["O", 0.1502, 0.4565, 0.829], ["Hf", 0.8994, 0.3733, 0.6909], ["O", 0.1355, 0.5769, 0.7788], ["O", 0.5141, 0.0141, 0.6612], ["Hf", 0.3165, 0.6517, 0.8127], ["O", 0.7157, 0.1076, 0.9063], ["N", 0.442, 0.2272, 0.7221], ["N", 0.7357, 0.3829, 0.714], ["N", 0.0834, 0.6481, 0.9031], ["Hf", 0.9954, 0.1313, 0.69], ["N", 0.65, 0.6846, 0.724], ["Hf", 0.3596, 0.3414, 0.9313], ["O", 0.6655, 0.3271, 0.9624], ["N", 0.9923, 0.2853, 0.7206], ["Hf", 0.0486, 0.7985, 0.8277], ["O", 0.089, 0.5619, 0.7214], ["O", 0.717, 0.9566, 0.8544], ["N", 0.5321, 0.4953, 0.9056], ["Hf", 0.0066, 0.1798, 0.9379], ["O", 0.6133, 0.324, 0.8225], ["Hf", 0.6924, 0.152, 0.8626], ["O", 0.8223, 0.735, 0.9004], ["Hf", 0.2083, 0.6982, 0.6859], ["N", 0.3997, 0.1979, 0.902], ["Hf", 0.7268, 0.5327, 0.8082], ["Zn", 0.6746, 0.0029, 0.6852], ["Hf", 0.8807, 0.0296, 0.8261], ["O", 0.4854, 0.0045, 0.9636], ["O", 0.9748, 0.4854, 0.9622], ["O", 0.8575, 0.9881, 0.7218], ["Hf", 0.412, 0.1389, 0.8158], ["O", 0.4147, 0.7775, 0.7104], ["N", 0.8335, 0.6708, 0.9594], ["Hf", 0.9561, 0.4116, 0.8068], ["O", 0.2192, 0.9924, 0.8407], ["N", 0.1793, 0.8422, 0.6636], ["Hf", 0.5144, 0.5714, 0.7601], ["O", 0.9881, 0.3404, 0.9152], ["O", 0.3382, 0.1766, 0.9624], ["O", 0.4956, 0.499, 0.9641], ["N", 0.0335, 0.5248, 0.6623], ["N", 0.8486, 0.1746, 0.665], ["Hf", 0.1561, 0.5288, 0.9339], ["Hf", 0.5543, 0.1891, 0.6894], ["O", 0.6501, 0.8273, 0.6626], ["Zn", 0.7591, 0.5764, 0.7041], ["O", 0.6915, 0.3314, 0.6586], ["O", 0.297, 0.5711, 0.9017], ["O", 0.9973, 0.0118, 0.9617], ["O", 0.6356, 0.5642, 0.8461], ["O", 0.8393, 0.9887, 0.7814], ["Hf", 0.0371, 0.6863, 0.7545], ["O", 0.993, 0.9846, 0.6606], ["Hf", 0.4538, 0.9106, 0.7483], ["O", 0.1627, 0.2251, 0.9062], ["Hf", 0.8377, 0.8236, 0.7508], ["N", 0.2555, 0.1705, 0.787], ["O", 0.3151, 0.6635, 0.9631], ["Hf", 0.2709, 0.0744, 0.7495], ["N", 0.9201, 0.5659, 0.8313], ["Zn", 0.9219, 0.5221, 0.875], ["O", 0.4582, 0.7631, 0.7759], ["O", 0.3307, 0.4857, 0.7865], ["Hf", 0.5571, 0.3743, 0.8743], ["Hf", 0.3043, 0.7345, 0.8797], ["O", 0.7785, 0.2447, 0.7784], ["O", 0.1716, 0.3003, 0.6632], ["Hf", 0.3339, 0.0139, 0.9313], ["Hf", 0.8469, 0.1411, 0.752], ["O", 0.2254, 0.7495, 0.8356], ["O", 0.6197, 0.7968, 0.9075], ["N", 0.4126, 0.9029, 0.908], ["N", 0.4501, 0.0783, 0.7736], ["O", 0.4517, 0.7029, 0.8487], ["O", 0.825, 0.6619, 0.6619], ["N", 0.941, 0.7473, 0.7227], ["N", 0.8102, 0.1476, 0.9596], ["N", 0.1744, 0.3452, 0.9598], ["Hf", 0.6406, 0.293, 0.755], ["Hf", 0.6596, 0.6593, 0.9358], ["O", 0.646, 0.8179, 0.964], ["O", 0.3402, 0.6589, 0.6592], ["O", 0.6994, 0.6915, 0.7853], ["O", 0.2454, 0.8619, 0.7383], ["Zn", 0.0053, 0.8213, 0.6817], ["Hf", 0.6714, 0.7487, 0.8668], ["N", 0.7342, 0.3485, 0.8867], ["O", 0.8598, 0.222, 0.8333], ["N", 0.0189, 0.8238, 0.784]]}, "definitions": "The barrier for holes is the channel's valence edge less the insulator's, and that for electrons is the insulator's conduction edge less the channel's. By our own rule, the glass's valence edge passes over one filled level for every 20 anions, which in oxides usually puts it 0.2 to 0.7 eV under the highest, and with nitrogen can put it further. Its conduction edge passes over up to as many empty levels that are spread over fewer than ten atoms.", "run_times": ["r²SCAN and HSE06 on the channel's crystal (8 atoms): 8 s on 16 vCPUs (Intel Xeon).", "melt, quench and vibrations of the glass with PET-MAD, 6 runs (106 atoms): 1,632 to 2,166 s each on 4 vCPUs (AMD EPYC).", "r²SCAN relaxation of the glass in the DFT code, 6 runs (106 atoms): 338 to 755 s each on 16 vCPUs (Intel Xeon).", "levels of the glass in the DFT code, once with HSE06 and twice with dielectric-dependent PBE0, 6 runs (106 atoms): 759 to 1,312 s each on 16 vCPUs (Intel Xeon).", "melt and quench of the insulator on the channel with PET-MAD, 10 runs (279 atoms): 999 to 1,825 s each on 16 vCPUs (AMD EPYC).", "r²SCAN relaxation of the stack in the DFT code, 10 runs (375 atoms): 282 to 526 s each on 16 vCPUs (Intel Xeon)."]}